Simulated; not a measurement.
{"formula": "Sr7Hf(BO3)6", "space_group": "R-3", "property": "point defect", "of": {"defect": "interstitial O"}, "method": {"name": "HSE06 supercell at one k-point, with the atoms held where r²SCAN left them after a search in PBEsol, and corrected for its size", "program": "VASP 6.6.1, with our DFT code for the band gap and the permittivities, and pydefect 0.10.1 for the correction"}, "notes": ["Charges from 0 to −2 were calculated, in a supercell of 64 atoms whose images lie 9.6 Å apart. There, at one mean-value k-point, away from Γ, VASP relaxed nine defect structures with PBEsol, and then, with r²SCAN, the best at each charge that the defect held. A relaxation stops, often at its first step in the second functional, once it is predicted to gain under 4 meV more in the first or 8 meV in the second, and that gain is counted. One that runs out of steps may have up to 50 meV left. The size correction (after Kumagai and Oba) uses a static permittivity of 10.5 to 11.1 by axis.", "VASP then ran HSE06 on three of the defect's structures and on the perfect cell, with the atoms held. Those are the states that were stable in r²SCAN or might become so, and the hybrid hasn't tested any other charge. The valence-band top is the perfect cell's highest level, moved by r²SCAN's step from its k-point to the true top, and the gap of 6.1 eV is HSE06's by our DFT code. These values leave out spin–orbit coupling, which hardly changes the ground state's gap.", "Each charge's spin was chosen at a k-point that splits degenerate levels, and in PBEsol unless another came close there, so a higher one may be the true one. Only its likeliest places were calculated, so a lower one may have been missed. Only the nearest neighbours are listed, so longer bonds may be left out.", "The remaining notes are on the crystal's structure and ground state.", "The gap in r²SCAN is typically 20 to 30% too narrow, by our tests."], "caution": "Some of these results are doubtful; see the notes after them.", "values": {"host_band_gap_eV": 6.12, "stable_charges": [0, -1, -2], "further_charges_may_be_stable": true, "transition_levels": [{"charges": "0/-1", "above_valence_band_eV": 2.36, "below_conduction_band_eV": 3.76}, {"charges": "-1/-2", "above_valence_band_eV": 2.47, "below_conduction_band_eV": 3.66}]}, "structure": {"cell": {"a": 12.497, "c": 9.413}, "sites": [["Sr", "3a", 0, 0, 0], ["Sr", "18f", 0.0406, 0.4628, 0.316], ["Hf", "3b", 0, 0, 0.5], ["B", "18f", 0.0553, 0.1988, 0.2429], ["O", "18f", 0.0067, 0.7428, 0.7992], ["O", "18f", 0.0399, 0.1561, 0.3844], ["O", "18f", 0.0475, 0.8669, 0.1581]], "relaxed_in": "r²SCAN", "starting_structure": "a calculated one from the Materials Cloud three-dimensional crystals database, as copied in the data set Massive Atomic Diversity"}, "ground_state": {"method": "r²SCAN", "program": "our DFT code", "energy_above_hull_meV_per_atom": 0, "magnetic_order": "none"}, "notes_on_the_results": {"notes": ["As the Fermi level rises through the gap, the defect's charge goes from 0 to −1, then −2. (0/−1) lies 2.36 eV above the valence-band top and 3.76 eV below the conduction-band bottom. (−1/−2) lies 2.47 eV above the valence-band top and 3.66 eV below the conduction-band bottom. No positive state was found to be stable in the gap.", "Counting from the valence-band top, the study from r²SCAN's energies, in the same gap, has (0/−1) at 2.20 eV; (−1/−2) at 2.69 eV.", "At a charge of −2, it has 1 B at 1.53 Å and 1 Hf at 2.10 Å, and one O atom has moved 1.7 Å away from it. At a charge of −1, with one unpaired electron and 92% of the atoms' spin on two O, it has 1 B at 1.48 Å, and one O atom has moved 1.1 Å away from it. At a charge of 0, it has 1 O at 1.53 Å and 1 B at 1.54 Å, and one O atom has moved 0.8 Å away from it.", "At a charge of 0, HSE06 leaves a force of 0.9 eV/Å, net of any in the perfect cell, on an atom, so that state might gain up to some tenths of an eV by relaxing.", "No run was made at a positive charge, since the search stops where PBEsol shows no level of the defect's own for more holes, so such a state isn't ruled out.", "The charge −1 is stable by only 0.06 eV, which is within this method's error, so it may not be stable at all. HSE06 often makes so wide a gap too narrow, by a few tenths of an eV or, in the widest, by over 2 eV, so levels may lie further from one edge or both than is given, and one just inside the true gap may be missed."], "on_the_method": {"known_error": "This sort of defect wasn't checked systematically, but donors' levels deeper than 0.1 eV were 0.3 eV from measured ones on average, and anion vacancies' 0.5 eV."}}, "run_times": {"this_property": ["Our DFT code, HSE06 single point with band energies (32 atoms, 3×3×3 k-mesh, bands at 1 k-point): 1.9 min on 16 vCPUs (AMD EPYC).", "Our DFT code, r²SCAN single point with band energies (32 atoms, 54 k-points, bands at 4 k-points): 10 s on 16 vCPUs (AMD EPYC).", "Our DFT code, r²SCAN DFPT Γ-point phonons, permittivity and Born charges with their ground state (32 atoms, 3×3×3 k-mesh, further k-points of its own for the field's response): 76 s on 16 vCPUs (AMD EPYC).", "pydefect, finite-size charge corrections, 9 runs: 2 to 3 s each on 4 vCPUs, summing to 21 s.", "Its runs, timed or not, include those on the perfect crystal, and the semilocal search for the defect's structures."]}}